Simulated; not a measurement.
{"property": "capture of carriers at a defect's level", "host": "crystalline InGaZnO₄, with Ga and Zn ordered in rows", "formula": "InGaZnO4", "space_group": "P2/m", "defect": "Ga on a site of Zn next to a vacancy of O", "symbol": "Ga_Zn–v_O", "level": "(+2/+1)", "lies_on": "site 4 of O's 4 kinds (3 In and 1 Zn at a mean 2.12 Å in the crystal)", "method": "Every value is calculated by DFT, and not measured, in our plane-wave PAW DFT code. Each is under its method's name: the screened hybrid HSE06; DD-r²SCAN, which is r²SCAN with a share of 1/ε∞ = 0.247 of unscreened exact exchange; the middle-range hybrid HISS; or plain r²SCAN, whose gap is too narrow. The cell has 168 sites, on r²SCAN's lattice, with one mean-value k-point and smooth cutoffs centred on 510 eV (HSE06 and HISS) and 540 eV (DD-r²SCAN and r²SCAN). Each charge's start came from a search of many sites, shapes and spins in r²SCAN and HSE06, on an earlier build. HSE06 relaxed those starts. To find two states that a downhill path joins, one charge's structure is then given the other charge and relaxed. Each method relaxed both states at those spins, and followed each along the line through the minima, with closed shells kept unpolarised. Lower electronic states were searched for at both minima's structures, and not at the other points. The points take a looser SCF tolerance than the default, which moved a test's energy by under 0.2 meV. Where the carrier leaves its orbital on the defect, the difference of the two curves is extended as a straight line. Levels have Kumagai and Oba's correction (Phys. Rev. B 89, 195205), and count from that method's own band edges. The ions beyond the cell are added, as a second vibration that a point charge displaces, to the relaxation energies, Huang–Rhys factors, light, barriers and cross-sections. Cross-sections follow Alkauskas, Yan and Van de Walle (Phys. Rev. B 90, 075202), on each method's anharmonic curves. All take HSE06's electron–phonon coupling with the bands within 26 meV of the edge, uncorrected for the cell's charge, and a point charge's Sommerfeld factor at HSE06's harmonic mean mass. That analysis is by our own code. There is no spin–orbit coupling, dispersion term, vibrational entropy or narrowing of the gap by vibrations.", "lab_check": {"result": "This kind missed most of the marks that were set before it was compared with measurements. Only its levels passed. The figures are HSE06's, mostly for Si, Ge and GaN, and no gate oxide or silicon nitride was checked.", "levels": "Passed in HSE06 and DD-r²SCAN, and missed in the other two. 55 of 57 were found, and missed by 0.13 eV on average (10% of the gap), and by up to 0.67. DD-r²SCAN's missed by 0.13, HISS's by 0.18 and r²SCAN's by 0.28. Differences within a host missed by 0.14 eV, which is 90% of their mean size, though those over 0.2 eV had the right sign in 93% of pairs. The only three in oxides (Ga₂O₃ and ZnO) were all about 0.4 eV too shallow (34 to 71% of their depth). HSE06's gaps of GaN and AlN are 8% too narrow, and the other hybrids' 5 to 16% too wide. Oxides' gaps may be further off.", "relaxation_energies": "Missed. 20 were too large by 0.17 eV on average (53% of the measured mean), as an offset and not a factor, and the other hybrids' were larger still. In GaN about 0.07 eV of that comes from how the measured ones are defined. Changes within a host were good to 28%, and those over 0.1 eV had the right sign in 96% of pairs. Ten phonon energies were 37% too low, largely as they leave out the ions beyond the cell.", "light": "Missed. All 16 energies were too low, by 0.45 eV on average (17%; DD-r²SCAN's missed by 12% and HISS's by 11%) and by up to 1.3 in ZnO, though changes over 0.2 eV within a host all had the right sign. Ten widths in GaN were within 11% on average, but their order was unreliable.", "cross_sections": "Missed badly. 30 of 44 got a value. The 16 that release under three times their relaxation energy were off by a median factor of 10, and by up to 10⁵. The other 14 were off by a median factor of about 6,000, and by up to 10¹⁰ or more, nearly all too low, as were all 7 at attractive centres.", "barriers": "Missed. The cross-sections' own had a value for only 11, which missed by 0.02 eV on average, or as much as their size. Of the 16 classical barriers on the curves, 8 were under 0.1 eV, and the rest were 0.12 to 2.3 eV. So a high barrier or a small cross-section here doesn't show that the real capture is slow."}, "known_error": "A random sample, of 69 levels of 25 defects, was repeated in HSE06 in a cell about twice as large, at one k-point. In gaps over 2 eV the levels moved by 0.3% of the gap on average, the relaxation energies by 1.5% of their mean and the barriers by 5% of theirs. In narrower gaps those were 1.3%, 7% and 27%, the last mostly in a few cases. Cross-sections typically moved under twofold, but at worst by over 10⁵ (in Ge). By the later, fuller set of those repeats, about one in nine distances between the minima, and one in seven Huang–Rhys factors, moved by 10% or more. Searching 26 crossings in all coordinates changed their barriers by about 20% of their mean, and lowered 5 by over 0.1 eV. In a small cell, VASP's HSE06 repeated 172 sums of the two relaxation energies to 0.3% of their mean in the wider gaps, and to 0.5% in the narrower. In one more it ended in another electronic state, and was 55% higher. A barrier that rests on an extended curve is rough. Searching 61 defects again, with three times the random moves, found a lower state at 7 of their 183 stable charges (4%).", "definitions": "Q is the mass-weighted distance along the straight line from the higher charge's minimum (x = 0) to the lower's (x = 1). A charge's relaxation energy is its energy at the other's structure above its own minimum. Its phonon energy is from the cell's curvature along Q about that minimum, and its Huang–Rhys factor counts the phonons in its relaxation. A barrier on the curves is the least classical energy at which the two states meet, with the carrier at its band's edge. Tunnelling or a crossing off the line can make a real activation energy far lower, and a repulsive centre's field adds to it. Marcus's is (released − λ)²/4λ, for the mean relaxation energy λ, where the two are within twofold. A capture is inverted if it releases more than the final charge's relaxation energy. Light's energies are vertical ones, between the level and that band's edge. They're given where they lie in the gap and both charges keep the carrier on the defect, and don't show that it glows. A width is at half height, for a Gaussian. It takes one vibration along the line for all those in the cell, and so is narrower than they would give wherever soft and stiff ones both take part. A cross-section is for direct capture by many phonons alone, into one final structure, and is the coefficient over √(3kT/m), with the density-of-states mass. It leaves out capture through excited or hydrogen-like states, other vibrations, Auger capture and light, so a real one can be far larger. The carrier is taken to be in its band, though many oxides trap holes by themselves. A host's atom between the sites, with an empty site beside it, has sometimes just swung aside by about 1 Å, with its bonds whole. A small v is a vacancy.", "notes_with_values_in_HSE06_unless_they_name_another_method": ["Some of these results are doubtful; see the notes after them."], "band_gap_eV": {"HSE06": 3.02, "DD-r²SCAN": 4.08, "HISS": 4.04, "r²SCAN": 1.79}, "level_above_valence_band_eV": {"HSE06": 2.09, "DD-r²SCAN": 2.76, "HISS": 2.76, "r²SCAN": 1.12}, "distance_between_the_minima_u½Å": {"HSE06": 7.65, "DD-r²SCAN": 7.75, "HISS": 7.75, "r²SCAN": 7.75}, "longest_move_of_an_atom_Å": {"HSE06": 0.84, "DD-r²SCAN": 0.85, "HISS": 0.86, "r²SCAN": 0.84}, "part_of_each_relaxation_energy_from_ions_beyond_the_cell_eV": 0.26, "states": [{"charge": 2, "net_spin_μB": 1, "structure_in_HSE06": "One Ga lies 0.32 Å from a 5-fold site of Zn, with 4 O at 1.82 to 1.95 Å. A 4-fold site of O is empty, 2.30 Å from the Ga.", "relaxation_energy_eV": {"HSE06": 1.51, "DD-r²SCAN": 1.6, "HISS": 1.68, "r²SCAN": 1.35}, "phonon_energy_meV": {"HSE06": 29, "DD-r²SCAN": 30, "HISS": 30, "r²SCAN": 28}, "Huang_Rhys_factor": {"HSE06": 47.0, "DD-r²SCAN": 49.0, "HISS": 52.0, "r²SCAN": 42.0}}, {"charge": 1, "net_spin_μB": 0, "structure_in_HSE06": "One Ga lies 0.53 Å from a 5-fold site of Zn, with 3 O at 1.90 to 1.96 Å. A 4-fold site of O is empty, 1.45 Å from the Ga.", "relaxation_is_a_rough_one_from_an_extended_curve_in": "r²SCAN", "relaxation_energy_eV": {"HSE06": 0.99, "DD-r²SCAN": 1.06, "HISS": 1.17, "r²SCAN": 0.89}, "phonon_energy_meV": {"HSE06": 23, "DD-r²SCAN": 23, "HISS": 23, "r²SCAN": 22}, "Huang_Rhys_factor": {"HSE06": 36.0, "DD-r²SCAN": 39.0, "HISS": 43.0, "r²SCAN": 32.0}}], "electron_capture": {"reaction": "Ga_Zn–v_O(+2) + e⁻ → Ga_Zn–v_O(+1)", "centre": "attractive", "energy_released_eV": {"HSE06": 0.93, "DD-r²SCAN": 1.33, "HISS": 1.29, "r²SCAN": 0.67}, "barrier_rests_on_an_extended_curve_in": "DD-r²SCAN and r²SCAN", "barrier_on_the_curves_eV": {"HSE06": 0.0, "DD-r²SCAN": 0.06, "HISS": 0.01, "r²SCAN": 0.04}, "Marcus's_barrier_eV": {"HSE06": 0.02, "DD-r²SCAN": 0.0, "HISS": 0.0, "r²SCAN": 0.05}, "emitted_light_eV": {"DD-r²SCAN": 0.27, "HISS": 0.12}, "absorbed_light_that_frees_the_carrier_eV": {"HSE06": 2.44, "DD-r²SCAN": 2.93, "HISS": 2.96}, "doubts_on_the_cross_section": "A value over 1.7e-13 cm² passes what s-wave scattering allows at 300 K, so it only shows that the capture is very fast.", "direct_multiphonon_cross_section_at_300_K_cm²": {"HSE06": 2.3e-11, "DD-r²SCAN": 4.6e-12, "HISS": 1.5e-11, "r²SCAN": 9.1e-12}, "its_range_among_the_hybrids_in_decades": 0.7, "in_HSE06": {"coupling_eV_per_u½Å": 0.12, "coupling_taken_at": "Ga_Zn–v_O(+1)", "Sommerfeld_factor_at_300_K": 14.0, "coefficient_at_300_K_cm³_per_s": 0.00053, "cross_section_cm²": {"150 K": 5.2e-11, "450 K": 1.3e-11}, "its_activation_energy_near_300_K_eV": -0.03}}, "hole_capture": {"reaction": "Ga_Zn–v_O(+1) + h⁺ → Ga_Zn–v_O(+2)", "centre": "repulsive", "energy_released_eV": {"HSE06": 2.09, "DD-r²SCAN": 2.76, "HISS": 2.76, "r²SCAN": 1.12}, "barrier_on_the_curves_eV": {"r²SCAN": 0.02}, "Marcus's_barrier_eV": {"HSE06": 0.14, "DD-r²SCAN": 0.38, "HISS": 0.31, "r²SCAN": 0.0}, "emitted_light_eV": {"HSE06": 0.58, "DD-r²SCAN": 1.15, "HISS": 1.08}, "its_width_at_0_K_eV": {"HSE06": 0.41, "DD-r²SCAN": 0.42, "HISS": 0.44}, "absorbed_light_that_frees_the_carrier_eV": {"DD-r²SCAN": 3.81, "HISS": 3.93}, "direct_multiphonon_cross_section_at_300_K_cm²": {"HSE06": 1.7e-21, "DD-r²SCAN": "under 1e-24", "HISS": 4.5e-24, "r²SCAN": 2.4e-20}, "in_HSE06": {"coupling_eV_per_u½Å": 0.0006, "coupling_taken_at": "Ga_Zn–v_O(+2)", "Sommerfeld_factor_at_300_K": 0.00055, "coefficient_at_300_K_cm³_per_s": 1.4e-14, "cross_section_cm²": {"150 K": 7.8e-23, "450 K": 8.5e-21}, "its_activation_energy_near_300_K_eV": 0.11}}, "agreement_between_methods": {"the_level_lies": {"in the gap's upper half": "HSE06, DD-r²SCAN, HISS and r²SCAN"}, "the_lower_barrier_on_the_curves_is": {"the electron's": "HSE06, DD-r²SCAN and HISS", "neither, within 0.05 eV or both too high": "r²SCAN"}, "the_electron's_capture_is": {"not inverted": "HSE06 and r²SCAN", "inverted": "DD-r²SCAN and HISS"}, "the_hole's_capture_is": {"inverted": "HSE06, DD-r²SCAN and HISS", "not inverted": "r²SCAN"}, "range_of_λ_among_the_hybrids_as_percent_of_its_mean": 13}, "atoms_in_HSE06": {"orbital_that_takes_the_carrier": "By Löwdin's projections at x = 0.43 and one k-point, which can make like atoms differ, it has 13% on Ga1 (mostly p), 11% on In1 (mostly p), 10% on In2 (mostly p), 9% on In3 (mostly p) and 5% on O5 (mostly p), and 6% on the half of the atoms that is furthest from the defect.", "bonds_and_near_distances_that_change_most_Å_from_+2_to_+1": ["O4–Ga1 1.954 → 2.958", "In1–Ga1 3.924 → 3.156", "In3–Ga1 3.886 → 3.151", "In2–Ga1 3.859 → 3.134", "Zn1–O4 2.118 → 1.968", "O3–Ga1 1.852 → 1.958", "O4–Ga2 1.958 → 1.854", "Ga3–O4 1.954 → 1.853", "O1–Ga1 1.816 → 1.902"], "shortest_distances_between_a_vacancy's_neighbours_Å": ["In–In 3.41 → 3.36 (3.32 in the perfect crystal)", "In–In 3.43 → 3.37 (3.32 in the perfect crystal)", "In–In 3.44 → 3.38 (3.30 in the perfect crystal)", "In–Ga 3.86 → 3.13 (3.54 in the perfect crystal)", "In–Ga 3.89 → 3.15 (3.54 in the perfect crystal)", "In–Ga 3.92 → 3.16 (3.57 in the perfect crystal)"], "columns": "atom | place at x = 0, in Å from the defect's middle | move to x = 1, in Å | moments at x = 0 and 1, in μB | Bader charges likewise", "nearest_atoms": ["Ga1 | 0.02 0.01 1.15 | -0.01 -0.01 -0.84 | 0.06 0.00 | 1.91 1.10", "O1 | 1.60 -0.85 0.90 | -0.03 0.03 0.14 | 0.02 0.00 | -1.35 -1.34", "O2 | 0.06 1.81 0.88 | 0.01 -0.04 0.14 | 0.02 0.00 | -1.35 -1.34", "O3 | -1.57 -0.91 0.97 | 0.00 0.00 0.04 | 0.02 0.00 | -1.35 -1.34", "O4 | 0.11 0.07 3.10 | -0.01 -0.01 0.17 | 0.00 0.00 | -1.35 -1.33", "In1 | -1.70 -0.99 -2.23 | 0.02 0.02 0.06 | 0.16 0.00 | 1.74 1.81", "In2 | 1.71 -0.99 -2.17 | -0.02 0.02 0.02 | 0.14 0.00 | 1.79 1.82", "In3 | -0.01 1.99 -2.19 | 0.00 -0.04 0.03 | 0.12 0.00 | 1.80 1.83", "O5 | 1.61 0.93 -3.09 | 0.01 0.01 -0.01 | 0.06 0.00 | -1.28 -1.29", "O6 | -1.63 0.94 -3.25 | 0.00 -0.01 0.01 | 0.05 0.00 | -1.31 -1.32", "Ga2 | 1.71 -0.94 3.59 | -0.06 0.03 -0.09 | 0.00 0.00 | 1.96 1.98", "Ga3 | 0.04 1.95 3.60 | 0.00 -0.06 -0.09 | 0.00 0.00 | 1.96 1.98", "Zn1 | -1.68 -0.97 3.58 | 0.08 0.04 -0.09 | 0.00 0.00 | 1.34 1.35"]}, "curves_in_HSE06": {"columns": "x | Q in u½Å | the cell's energy in eV above its own minimum, of Ga_Zn–v_O(+2) | of Ga_Zn–v_O(+1). Brackets mark a point that the curve leaves out, as one charge's electrons are changing their state there or before it, and a dash one that wasn't obtained.", "points": ["-0.45 | -3.43 | 2.681 | (3.620)", "-0.36 | -2.79 | 1.460 | (2.377)", "-0.26 | -2.03 | 0.622 | (1.505)", "-0.21 | -1.61 | 0.351 | (1.211)", "0.00 | 0.00 | 0.000 | 0.732", "0.14 | 1.09 | 0.076 | 0.675", "0.29 | 2.19 | 0.224 | 0.643", "0.43 | 3.28 | 0.377 | 0.559", "0.57 | 4.37 | 0.521 | 0.410", "0.71 | 5.47 | 0.683 | 0.226", "0.86 | 6.56 | 0.910 | 0.067", "1.00 | 7.65 | 1.247 | 0.000", "1.22 | 9.30 | 2.025 | 0.196", "1.37 | 10.49 | 2.799 | 0.616", "1.55 | 11.85 | (3.827) | 1.401", "1.74 | 13.31 | – | 2.589"]}, "host_crystal": {"primitive_cell_Å": ["6.6346 0.0248 0.0275", "-1.6479 2.8543 0.0000", "1.6985 0.9806 8.6074"], "supercell_matrix": [[-2, -3, 1], [0, 3, -1], [-1, -3, -1]], "nearest_image_Å": 13.2, "means_over_directions_in_r²SCAN": {"optical_permittivity": 4.05, "static_permittivity": 11.9, "mean_longitudinal_optical_phonon_meV": 70}, "masses_of_one_band_and_valley_in_HSE06": {"electron": {"density_of_states": 0.25, "harmonic_mean": 0.25}, "hole": {"density_of_states": 2.1, "harmonic_mean": 1.7}}}, "notes_on_the_results": {"notes_with_values_in_HSE06_unless_they_name_another_method": ["Ga_Zn–v_O(+2) is never the lowest charge (a negative U), by at least 0.20 eV: +3 and +1 are equal at 2.22 eV from the valence band's edge, though their lowest states and its own aren't all on one kind of site.", "This Ga_Zn–v_O(+1) lies 0.07 eV above the lowest that was found at that charge, which lies on site 1 of O's 4 kinds (2 Ga and 2 Zn at a mean 1.99 Å in the crystal). The level between the two charges' lowest states, which needs a change of site, is at 2.02 eV from the valence band's edge.", "In the search for starts this pair at +2 and +1 lay above its separated parts at every Fermi level, so there it isn't bound, and would last only while they can't move.", "In HSE06, DD-r²SCAN, HISS and r²SCAN an atom moves by over 0.6 Å, so one straight vibration describes the change only roughly."]}, "run_times": ["HSE06 relaxation and search for lower electronic states in our DFT code, 4 runs (167 atoms): 22 to 34 s each on one H100.", "HSE06 in our DFT code: both charges' relaxations, the points of both curves, and the searches for lower electronic states (167 atoms): 221 s on one H100.", "HSE06 relaxation of the perfect supercell, and band edges in the primitive cell, in our DFT code (168 atoms): 20 s on one H200.", "HSE06 electron–phonon couplings with the band edges in our DFT code (167 atoms): 180 s on one H100.", "DD-r²SCAN in our DFT code: both charges' relaxations, the points of both curves, and the searches for lower electronic states (167 atoms): 491 s on one H100.", "DD-r²SCAN relaxation of the perfect supercell, and band edges in the primitive cell, in our DFT code (168 atoms): 27 s on one H200.", "HISS in our DFT code: both charges' relaxations, the points of both curves, and the searches for lower electronic states (167 atoms): 298 s on one H100.", "HISS relaxation of the perfect supercell, and band edges in the primitive cell, in our DFT code (168 atoms): 41 s on one H200.", "r²SCAN in our DFT code: both charges' relaxations, the points of both curves, and the searches for lower electronic states (167 atoms): 1,285 s on 32 vCPUs (Intel Xeon).", "r²SCAN relaxation of the perfect supercell, and band edges in the primitive cell, in our DFT code (168 atoms): 18 s on 32 vCPUs (AMD EPYC)."]}